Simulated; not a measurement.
{"formula": "NbPd2Au", "space_group": "Pm", "property": "electric field gradients and quadrupole couplings", "method": {"name": "r²SCAN", "program": "our DFT code", "known_error": "These runs use's own PAW data, which differ from the ground state's."}, "notes": ["The gradients are for atoms at rest. Vzz is the tensor's principal value of largest size. A coupling is the size of eQVzz/h, for the isotope's tabulated quadrupole moment Q (Stone, IAEA, INDC(NDS)-0833, 2021). A site's number counts its element's sites in the structure's order.", "Spin–orbit coupling is left out, which can move the gradients at and beside Au. In our tests it moved some heavy elements' by next to nothing, and Bi's in Bi₂Se₃ by over half."], "caution": "Some of these results are doubtful; see the notes after them.", "structure": {"cell": {"a": 4.902, "b": 4.706, "c": 5.527, "beta": 90.05}, "sites": [["Nb", "1a", 0, 0, 0], ["Nb", "1b", 0.3118, 0.5, 0.5141], ["Pd", "1a", 0.0085, 0, 0.511], ["Pd", "1a", 0.501, 0, 0.76], ["Pd", "1b", 0.8229, 0.5, 0.7569], ["Pd", "1b", 0.8266, 0.5, 0.259], ["Au", "1a", 0.5044, 0, 0.2668], ["Au", "1b", 0.3174, 0.5, 0.0091]], "relaxed_in": "r²SCAN", "starting_structure": "a calculated one from the Alexandria database"}, "values": {"sites": {"Nb1": {"Vzz_1e21_V_per_m2": 2.92, "asymmetry": 0.99, "isotope": "93Nb", "quadrupole_coupling_size_MHz": 22.6, "highest_NQR_line_MHz": 3.45}, "Nb2": {"Vzz_1e21_V_per_m2": 2.63, "asymmetry": 0.41, "isotope": "93Nb", "quadrupole_coupling_size_MHz": 20.4, "highest_NQR_line_MHz": 3.35}, "Pd1": {"Vzz_1e21_V_per_m2": 8.49, "asymmetry": 0.46, "isotope": "105Pd", "quadrupole_coupling_size_MHz": 136, "highest_NQR_line_MHz": 39.2}, "Pd2": {"Vzz_1e21_V_per_m2": 1.27, "asymmetry": 0.96, "isotope": "105Pd", "quadrupole_coupling_size_MHz": 20.2, "highest_NQR_line_MHz": 5.38}, "Pd3": {"Vzz_1e21_V_per_m2": -1.83, "asymmetry": 0.88, "isotope": "105Pd", "quadrupole_coupling_size_MHz": 29.2, "highest_NQR_line_MHz": 7.88}, "Pd4": {"Vzz_1e21_V_per_m2": 1.31, "asymmetry": 0.83, "isotope": "105Pd", "quadrupole_coupling_size_MHz": 20.9, "highest_NQR_line_MHz": 5.67}, "Au1": {"Vzz_1e21_V_per_m2": 3.69, "asymmetry": 0.56, "Vzz_axis": "along b", "isotope": "197Au", "quadrupole_coupling_size_MHz": 48.8, "highest_NQR_line_MHz": 25.6}, "Au2": {"Vzz_1e21_V_per_m2": -9.95, "asymmetry": 0.67, "Vzz_axis": "along a", "isotope": "197Au", "quadrupole_coupling_size_MHz": 132, "highest_NQR_line_MHz": 70.6}}}, "ground_state": {"method": "r²SCAN", "program": "our DFT code", "energy_above_hull_meV_per_atom": 25, "magnetic_order": "none"}, "notes_on_the_results": {"notes": ["By Löwdin's projections in our DFT code, Au1's d orbitals hold 9.56 electrons, and dxy + dx²−y² − (dxz + dyz)/2 − dz² is −0.02, with z along the axis of Vzz; Au2's d orbitals hold 9.55 electrons, and dxy + dx²−y² − (dxz + dyz)/2 − dz² is −0.04, with z along the axis of Vzz. These counts move charge from anions to cations, so they compare only between sites with like neighbours, and to about 0.03 electron. A positive imbalance makes Vzz more positive, but uneven p orbitals, which aren't counted, often outweigh it.", "The gradient at Pd1, Pd2, Pd3 and Pd4 is what is left of large parts that cancel. In our repeats of gradients over 0.3 × 10²¹ V/m² that passed our other checks, our DFT code's and VASP's sizes differed by over a quarter at 3 of 36 sites of Pd.", "The gradient at Au1 and Au2 is less sure than the known error says. Those of linear gold(I) were 11 to 38% too small, and those of square-planar gold(III) up to 1.9 mm/s off, most of all where the measured one is near zero.", "At Nb1, Nb2, Pd1, Pd2, Pd3 and Pd4, a coarser mesh of k-points may change the gradient by up to a quarter, or by 0.04 × 10²¹ V/m² where it is small.", "Where the asymmetry is near 1, Vzz's sign and axis say little."]}, "run_times": {"this_property": ["Our DFT code, r²SCAN single point with electric field gradients (8 atoms, 3,120 k-points): 1.8 min on 16 vCPUs (Intel Xeon).", "Our DFT code, r²SCAN single point with electric field gradients on a coarser k-mesh as a check (8 atoms, 1,440 k-points): 3.9 min on 4 vCPUs (Intel Xeon).", "Our DFT code, r²SCAN single point (8 atoms, 672 k-points): 34 s on 16 vCPUs (Intel Xeon).", "Together these used 53 vCPU-minutes."]}}